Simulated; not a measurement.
{"formula": "AcPd2F8", "space_group": "Immm", "property": "relaxed structure and formation energy", "method": {"name": "r²SCAN", "program": "dft", "known_error": "On oxides and halides in our tests, it missed measured formation enthalpies by 0.07 eV per atom and volumes by 1% on average."}, "notes": ["The values with spin–orbit coupling rest on a further run, with no atom moved. All the others leave it out.", "The hull is built from a list of measured and predicted phases of these elements, in the same method. Most of those were relaxed by a learned potential and then loosely by DFT, which in a few left the potential's cell as it was.", "In our tests the cohesive energies of 22 transition metals missed by 0.4 eV per atom on average, and a compound carries its elements' errors in proportion.", "The states at the Fermi level are averaged over about 0.1 eV.", "A label such as F1 counts that element's sites, in the structure's order.", "The formation energy is relative to fcc Pd (ferromagnetic in r²SCAN, unlike the real metal; the moments lower that metal by about 10 meV per Pd atom), fcc Ac and F₂ molecules.", "Our list of phases has no other structure of this formula, so none was compared.", "Actinium has no stable isotope, so this crystal is radioactive."], "caution": "Some of these results are doubtful; see the notes after them.", "values": {"formation_energy_eV_per_atom": -2.505, "energy_above_hull_meV_per_atom": 84, "cohesive_energy_eV_per_atom": 4.21, "band_gap_eV": 0.0, "states_at_fermi_level_per_eV_per_atom": 0.17, "unenhanced_sommerfeld_coefficient_mJ_per_K2_per_mol_of_atoms": 0.41, "density_g_per_cm3": 6.08, "volume_Å3_per_atom": 14.7, "magnetic_order": "none", "formation_energy_with_spin_orbit_eV_per_atom": -2.507, "band_gap_with_spin_orbit_eV": 0.0, "states_at_fermi_level_with_spin_orbit_per_eV_per_atom": 0.17, "dimensions_of_bonding": 3, "is_polar": false, "nearest_neighbours_Å": {"Pd–F": 1.93, "Ac–F": 2.48}, "neighbours": {"Pd": "5 F (2 at 1.93, 2 at 2.06 and 1 at 2.20 Å) and 1 Pd at 2.56 Å [PdF₅ square pyramid]", "Ac": "8 F (4 at 2.48 and 4 at 2.50 Å) [AcF₈ cube]", "F1": "1 Pd at 2.20 Å and 2 Ac at 2.48 Å", "F2": "2 Pd at 2.06 Å (173° apart)", "F3": "1 Pd at 1.93 Å and 1 Ac at 2.50 Å"}, "lowest_mixture_of_other_formulas": [{"formula": "AcF3", "space_group": "P6_3cm", "share_of_atoms": 0.364, "formation_energy_eV_per_atom": -4.577, "structure_is_by_analogy": true}, {"formula": "PdF3", "space_group": "R-3", "share_of_atoms": 0.364, "formation_energy_eV_per_atom": -1.483, "structure_is_from": "our own calculations"}, {"formula": "PdF2", "space_group": "Pa-3", "share_of_atoms": 0.273, "formation_energy_eV_per_atom": -1.412, "structure_is_from": "the Materials Project"}], "energy_above_that_mixture_meV_per_atom": 84}, "structure": {"cell": {"a": 4.106, "b": 8.086, "c": 9.743}, "sites": [["Pd", "4i", 0, 0, 0.3689], ["Ac", "2b", 0, 0.5, 0.5], ["F", "4i", 0, 0, 0.1436], ["F", "4j", 0.5, 0, 0.3568], ["F", "8l", 0, 0.2386, 0.3636]], "relaxed_in": "r²SCAN", "before_relaxation": {"source": "a calculated one from the Alexandria database", "space_group": "P-1", "cell": {"a": 4.153, "b": 6.639, "c": 6.782, "alpha": 74.93, "beta": 72.27, "gamma": 72.74}, "sites": [["Pd", "2i", 0.1332, 0.3674, 0.3705], ["Ac", "1a", 0, 0, 0], ["F", "2i", 0.1362, 0.1228, 0.6071], ["F", "2i", 0.1397, 0.6031, 0.1248], ["F", "2i", 0.3511, 0.6464, 0.647], ["F", "2i", 0.3607, 0.1399, 0.1437]]}}, "notes_on_the_results": {"notes": ["DFT reaches this structure both by itself and after a learned potential has taken the relaxation's first steps. No distortion of lower symmetry was looked for, except any that an order of spins or orbitals brings, so the crystal may be unstable against one.", "The crystal's relaxation began in space group P-1 with 11 atoms in the primitive cell, and ended within 0.03 Å of the higher symmetry of space group Immm.", "Through its 5 F, Pd shares corners with 2 Pd (Pd–F–Pd 173°) and 4 Ac. Through its 8 F, Ac shares edges with 2 Ac, and corners with 8 Pd.", "The PdF₂ in the mixture lies 2 meV per atom below its usual form, which is in space group P4_2/mnm (COD 2310524).", "No lower state came from starting with parallel or opposed spins. The first, coarse run had moments, which died in the relaxation.", "In our runs, under 1% of the halogen-rich crystals that began from a measured structure were metals without moments. So the real crystal may distort, split its valences or take moments, and have a gap, though HSE06 seldom opened one in such a metal's own structure."]}, "run_times": {"relaxation_and_ground_state": ["The learned potential PET-MAD, first guess at the structure, which DFT may not use (11 atoms): 18 s on 4 vCPUs (AMD EPYC).", "r²SCAN single point, 10 runs (11 atoms): from 17 s (192 k-points, light settings) to 2.0 min (160 k-points, spin-polarised, light settings) on 4 vCPUs, summing to 10 min.", "r²SCAN single point, 4 runs (22 atoms, spin-polarised, light settings): from 38 s (96 k-points) to 1.8 min (80 k-points) on 16 vCPUs (Intel Xeon), summing to 4.9 min.", "r²SCAN relaxation, 6 runs (11 atoms): from 1.9 min (576 k-points, 5 steps) to 11 min (270 k-points, spin-polarised, 11 steps) on 16 vCPUs (Intel Xeon), summing to 37 min.", "r²SCAN single point with band energies (11 atoms, 288 k-points, bands at 218 k-points): 25 s on 16 vCPUs (Intel Xeon).", "r²SCAN single point with density of states (11 atoms, 135 k-points, 1,080-point k-mesh for the density of states): 14 s on 16 vCPUs (Intel Xeon).", "r²SCAN+SOC single point with density of states (11 atoms, 135 k-points, 1,080-point k-mesh for the density of states): 2.6 min on 16 vCPUs (Intel Xeon).", "Together these used 13 vCPU-hours."]}}